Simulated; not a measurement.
{"film": "amorphous Ga₂O₃", "defect": "one added H", "method": "Plane-wave PAW DFT in VASP 6.6.1, with the potentials In_d, Ga_d_GW, Zn, O and H, at 450 eV, in a periodic amorphous cell of about 72 metal atoms, made self-consistent at the one k-point (¼, ¼, ¼). Each run begins with a rough one in PBEsol, which in a charged cell gives a BRMIX warning, as it starts from neutral atoms. Every run is a single point at a structure that r²SCAN relaxed in our DFT code, in a cell that a learned potential had quenched. A defect's structure is a minimum from a search about one site. It needn't be the lowest there, nor its charge the stable one. The cell has one defect for about 100 O, and a uniform background cancels any charge. Its O are matched to the perfect film's by the least movement, which also names any vacant site, and a distance from the defect is from the nearest of that site and its H. r²SCAN and LAK are meta-GGAs, and HSE06 is a screened hybrid. A shift is a core electron's binding energy, as XPS sees it, less its element's mean in the perfect cell. An initial-state shift has no hole, and is that of the depth of r²SCAN's 1s level, for the metals too. A shift with the hole comes from the cost in total energy of taking an electron from one atom's O 1s, In 3d, Ga 2p or Zn 2p shell and out of the cell, while the valence electrons relax, without spin, and the atoms and the other core electrons are held. That cost less the 1s level's depth is set against its mean over eight O, or two atoms of that metal, drawn at random from the perfect cell, and the difference is added to the initial-state shift. A defect's cell is aligned with the perfect one on the levels of the half of the atoms that lie furthest from the defect. The atoms described are any hydroxyl's O, the nearest metal to any H on metal and, where electrons are trapped, the nearby metal or pair of metals whose spheres gain most s electrons in r²SCAN. Beside an H, those must also match the metals that hold the electrons in our DFT code. If that leaves no O or no metal, the most changed one is added, which is that within 4 Å whose 1s level the defect moves most, up or down. In, Ga and Zn count as bonded to O within 2.65, 2.35 and 2.5 Å, and to H within 2.45, 2.2 and 2.25, and H to O within 1.3.", "film's_making": "The film is modelled by 8 cubic, periodic and stoichiometric cells of 180 atoms, with no surface and no hydrogen of their own. A learned potential cooled each from a melt, at 10 K/ps from 1,900 to 700 K, at no pressure. r²SCAN relaxed the cells to zero pressure, though a cube keeps a shear stress of about 1 GPa, and aged them: it put a vacancy (neutral, and +2) or a proton at each O, or a hydride beside each metal atom, relaxed, undid that and relaxed again, and kept any form that was over 0.04 eV lower with no O–O or metal–metal bond. A wider search can still find lower ones. A sputtered or ALD film isn't made so, and its structure may differ.", "known_errors": "An initial-state shift can have the wrong sign beside a defect: in our first 450 or so defects, r²SCAN's hole added 0.4 to 1.0 eV at a hydroxyl, and took 0.3 to 1.0 eV from a metal with trapped electrons, 0.2 ± 0.1 from a hydride's metal and 0.1 ± 0.2 from an O beside a vacancy. Beside a charged defect that was alone, with no free carriers, the shifts would be roughly 0.2 eV higher for each positive charge and lower for each negative one, which can be 100% of them, and that isn't added. The few drawn atoms leave the zero of the shifts with a hole unsure by about 0.04 eV, or 8% of a shift of 0.5 eV. In five defects' cells, a cutoff of 600 eV or four k-points moved r²SCAN's shifts by at most 0.01 eV, or 2% of their mean size. Between gases, such shifts were within about 5% of those of PySCF with all electrons, though each metal had only two or three gases. No larger cell was tried, and no second code has repeated a film.", "lab_check": "Against hydroxyls' measured O 1s shifts in eight crystalline hydroxides and oxyhydroxides, r²SCAN's were 14% (0.16 eV) off on average, mostly too small, which passes our bar of 25%. LAK's and HSE06's were 12% off. In amorphous InGaZnO₄, ZnGa₂O₄ and ZnAl₂O₄, seven separations of O 1s from a metal's line, less the same in that metal's own oxide, were 92% (0.23 eV) off in r²SCAN, which misses that bar, though the sources themselves scatter by 0.1 to 0.3 eV. The shifts of metal–metal bonds in GaSe and InSe had the right sign and were 33% too small, but are too few for a test. No shift at a vacancy or a hydride was checked.", "series": "XPS shifts: added H atoms in amorphous Ga₂O₃", "cell": {"name": "cell 6, site 126", "atoms_with_no_defect": "Ga72 O108", "side_Å": 12.91, "film's_density_g/cm³": 5.26}, "charge": "+1", "hydrogen_is": "a hydroxyl", "atoms_within_4_Å_of_the_defect_or_described_below,_by_their_numbers_in_this_cell,_xyz_in_Å": "H 180: 0.00 0.00 0.00; O 164: 0.94 0.02 0.25; O 79: -1.98 0.13 -0.90; Ga 43: 1.77 1.66 -0.15; Ga 45: 1.51 -1.26 1.58; O 143: 0.66 2.67 0.96; O 118: 1.32 -2.61 0.05; O 72: -0.60 -2.02 -2.05; Ga 22: 1.25 -2.15 -1.69; O 122: 0.99 0.17 2.88; Ga 64: 0.10 1.78 2.49; O 144: 1.38 2.04 -1.87; O 163: 2.14 -0.58 -2.22; O 145: -1.69 1.53 2.18; Ga 47: -1.73 -0.55 -2.67; Ga 20: -3.14 -0.79 0.27; O 149: -2.41 -1.07 1.92; O 126: 0.42 -2.57 2.28; Ga 8: -2.42 1.93 -1.66; O 177: -0.41 0.17 -3.80; Ga 52: 0.07 -3.82 0.77; O 90: 3.47 1.81 0.51; Ga 57: 1.42 0.23 -3.73", "atoms": [{"line": "O 1s of atom 164", "is": "a hydroxyl's O", "neighbours_(and_how_many_O_each_metal_has)": "Ga at 1.88 Å (4 O), Ga at 1.94 Å (5 O); H at 0.976 Å", "from_the_defect_Å": 0.98, "in_the_perfect_film": "Ga at 1.79 Å (4 O), Ga at 1.82 Å (5 O)", "moved_from_there_Å": 0.34, "initial-state_shift_in_r²SCAN_eV": 1.26, "of_which_the_change_from_the_perfect_film_eV": 2.01, "shift_with_the_hole_eV": {"r²SCAN": 1.97, "LAK": 2.08, "HSE06": 2.02}}, {"line": "Ga 2p of atom 45", "is": "the most changed metal within 4 Å", "neighbours": "O at 1.84, 1.89, 1.94, 2.00 and 2.05 Å; nearest metal Ga at 3.04 Å", "from_the_defect_Å": 2.52, "in_the_perfect_film": "O at 1.82, 1.86, 1.92, 2.02 and 2.15 Å; nearest metal Ga at 3.06 Å", "moved_from_there_Å": 0.07, "initial-state_shift_in_r²SCAN_eV": 0.34, "of_which_the_change_from_the_perfect_film_eV": 0.62, "shift_with_the_hole_eV": {"r²SCAN": 0.4, "LAK": 0.41, "HSE06": 0.44}}], "other_atoms_within_4_Å": {"columns": "the atom (and its neighbours), its distance from the defect in Å, its initial-state shift in r²SCAN, and the change in that from the perfect film, in eV", "rows": ["O 79 (Ga3) 2.17 0.77 0.31", "Ga 43 (4 O) 2.43 0.49 0.58", "O 143 (Ga3) 2.91 0.76 0.17", "O 118 (Ga3) 2.92 -0.15 0.40", "O 72 (Ga3) 2.94 0.47 0.04", "Ga 22 (4 O) 3.01 0.05 0.14", "O 122 (Ga3) 3.05 0.23 0.18", "Ga 64 (4 O) 3.06 -0.17 0.10", "O 144 (Ga3) 3.10 0.04 0.12", "O 163 (Ga3) 3.14 0.90 0.29", "O 145 (Ga3) 3.15 -0.15 0.07", "Ga 47 (5 O) 3.23 0.40 0.03", "Ga 20 (4 O) 3.25 0.55 0.12", "O 149 (Ga3) 3.26 0.24 0.06", "O 126 (Ga3) 3.46 -0.11 0.11", "Ga 8 (4 O) 3.51 -0.01 0.13", "O 177 (Ga3) 3.82 0.49 -0.03", "Ga 52 (5 O) 3.89 -0.01 0.13", "O 90 (Ga3) 3.95 0.76 0.29", "Ga 57 (4 O) 4.00 0.56 0.10"]}, "initial-state_shifts_in_r²SCAN_of_the_cell's_107_O_other_than_a_hydroxyl's": {"mean_change_from_the_perfect_film_of_the_12_within_4_Å_eV": 0.17, "greatest_eV": {"here": 1.2, "at_the_same_sites_in_the_perfect_film": 1.18}, "number_over_+0.8_eV": {"here": 3, "at_the_same_sites_in_the_perfect_film": 2}}, "rough_addition_to_the_shifts_beside_the_defect_if_it_were_alone,_with_no_background_or_free_carriers,_as_a_point_charge_in_the_film's_calculated_static_permittivity_eV": 0.23, "mean_seconds_for_one_hole_on_16_vCPUs,_with_the_last_two_starting_from_r²SCAN's_orbitals": {"the start in PBEsol": 318, "r²SCAN": 436, "LAK": 530, "HSE06": 2872}, "run_times": ["r²SCAN ground state, with core levels and field gradients, in VASP, 2 runs (180 to 181 atoms): 647 to 773 s each on 16 vCPUs (AMD EPYC, Intel Xeon).", "single points with a core hole in r²SCAN, then LAK, then HSE06, in VASP, 2 runs (181 atoms): 3,876 to 4,440 s each on 16 vCPUs (AMD EPYC, Intel Xeon).", "LAK ground state, with core levels and field gradients, in VASP (181 atoms): 849 s on 16 vCPUs (AMD EPYC).", "HSE06 ground state, with core levels and field gradients, in VASP (181 atoms): 4,750 s on 16 vCPUs (Intel Xeon)."]}